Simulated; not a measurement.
{"series": "A molecule breaks one of a surface atom's bonds (the proton's relay: none; the surface: α-cristobalite SiO₂(101) with 4.9 single silanols per nm²; the site: 1; the bond: to *O (a back bond); the atom's end groups: F; the atom's bonds to the solid: 3; the atom's replaced neighbours: 2 NH)", "what_changes": "the etchant", "about": "These values are gathered from the members' own records, and the series may have further members that aren't given here. A pair of members is compared in the methods that have both. The methods disagree on it if two put it in opposite orders, each by more than any stated margin, and it's otherwise too close to tell if one is within that margin. Signs are counted likewise. A percentage is null where the mean size is within the margin. Agreement between methods doesn't show that they're right.", "quantities": [{"quantity": "the barrier from the lowest earlier minimum on the surface to the saddle, in eV", "methods_and_checks": [{"for": ["CH₃F"], "about": "Plane-wave PAW DFT on slabs in VASP 6.6.1, with no zero-point terms. A learned potential proposed the structures, r²SCAN+rVV10 converged them, and any other method is a single point on those. Where 17 saddles from the same search were set against experiments, mostly for small molecules on silicon and metals, r²SCAN+rVV10's energy from the gas was off by 0.38 eV on average (70% of their mean size), and too low in 16. Against seven measured activation energies of eliminations from silanes, halodisilanes and germanes in the gas, r²SCAN+rVV10 with zero-point terms was off by 0.18 eV on average (8%), and missed our mark on the changes between like reactions (0.28 eV off, or about 100% of their mean size). On those molecules ωB97M-V (7%) and CCSD(T) (5%) met our marks. The highest step of one atom's removal didn't predict the measured activation energies of eight whole etches of Si and SiO₂, and missed our mark. Three of those, all by halogens or their atoms, had a stage for which no path to a stable product was found, and the other five were off by 0.8 eV on average (about 80%). These checks, and any counts of repeated searches, are from calculations in our DFT code, another code. The quickest 26 of 28 steps that were searched afresh in both codes had the same sort of outcome, though in one a search found only a part of the path. Their r²SCAN+rVV10 barriers and other energies differed by a mean 0.018 eV (under 2%), and by at most 0.05 eV but for two reaction energies (0.13 and 0.28 eV), whose searches probably found different products. The other 2 weren't compared. RPBE has no dispersion term, so can put a state that dispersion binds, as it does a large adsorbed molecule, far too high. The methods' agreement is therefore also counted without it."}, {"for": ["HCl", "HF", "H₂O"], "about": "Plane-wave PAW DFT on slabs in VASP 6.6.1, with no zero-point terms. A learned potential proposed the structures, r²SCAN+rVV10 converged them, and any other method is a single point on those. Where 17 saddles from the same search were set against experiments, mostly for small molecules on silicon and metals, r²SCAN+rVV10's energy from the gas was off by 0.38 eV on average (70% of their mean size), and too low in 16. Against seven measured activation energies of eliminations from silanes, halodisilanes and germanes in the gas, r²SCAN+rVV10 with zero-point terms was off by 0.18 eV on average (8%), and missed our mark on the changes between like reactions (0.28 eV off, or about 100% of their mean size). On those molecules ωB97M-V (7%) and CCSD(T) (5%) met our marks. The highest step of one atom's removal didn't predict the measured activation energies of eight whole etches of Si and SiO₂, and missed our mark. Three of those, all by halogens or their atoms, had a stage for which no path to a stable product was found, and the other five were off by 0.8 eV on average (about 80%). These checks, and any counts of repeated searches, are from calculations in our DFT code, another code. The quickest 26 of 28 steps that were searched afresh in both codes had the same sort of outcome, though in one a search found only a part of the path. Their r²SCAN+rVV10 barriers and other energies differed by a mean 0.018 eV (under 2%), and by at most 0.05 eV but for two reaction energies (0.13 and 0.28 eV), whose searches probably found different products. The other 2 weren't compared. RPBE has no dispersion term, so can put a state that dispersion binds, as it does a large adsorbed molecule, far too high. The methods' agreement is therefore also counted without it. A value “on a cluster” is a hybrid's on the slab, corrected to the named method on a cluster that is cut from it, and so isn't independent of that hybrid's."}], "members": [{"member": "CH₃F", "note": "No path was found."}, {"member": "HCl", "r²SCAN+rVV10": 1.98, "CCSD(T) on a cluster": 2.18, "HSE06-D3(BJ)": 1.99, "rev-vdW-DF2": 1.94, "RPBE": 2.19, "ωB97M-V on a cluster": 2.02}, {"member": "HF", "r²SCAN+rVV10": 1.68, "CCSD(T) on a cluster": 1.94, "HSE06-D3(BJ)": 1.82, "rev-vdW-DF2": 1.69, "RPBE": 1.96, "ωB97M-V on a cluster": 1.83}, {"member": "H₂O", "r²SCAN+rVV10": 1.93, "CCSD(T) on a cluster": 2.16, "HSE06-D3(BJ)": 2.02, "rev-vdW-DF2": 1.84, "RPBE": 2.07, "ωB97M-V on a cluster": 2.05}], "agreement": {"margin": 0.03, "all methods but CCSD(T) on a cluster and RPBE and ωB97M-V on a cluster": {"on_each_member's_sign": {"agree": 3, "disagree": 0}, "on_each_pair's_order": {"agree": 2, "disagree": 0, "too_close_to_tell": 1}}, "all methods": {"on_each_member's_sign": {"agree": 3, "disagree": 0}, "on_each_pair's_order": {"agree": 2, "disagree": 0, "too_close_to_tell": 1}}, "HSE06-D3(BJ) against r²SCAN+rVV10": {"on_each_member's_sign": {"agree": 3, "disagree": 0}, "on_each_pair's_order": {"agree": 2, "disagree": 0, "too_close_to_tell": 1}, "mean_difference": 0.08, "mean_absolute_difference_as_percent_of_the_mean_size": 4.3, "mean_absolute_difference_in_changes_between_members_as_percent_of_their_mean_size": 43.3}, "rev-vdW-DF2 against r²SCAN+rVV10": {"on_each_member's_sign": {"agree": 3, "disagree": 0}, "on_each_pair's_order": {"agree": 3, "disagree": 0}, "mean_difference": -0.04, "mean_absolute_difference_as_percent_of_the_mean_size": 2.5, "mean_absolute_difference_in_changes_between_members_as_percent_of_their_mean_size": 33.3}, "CCSD(T) on a cluster against r²SCAN+rVV10": {"on_each_member's_sign": {"agree": 3, "disagree": 0}, "on_each_pair's_order": {"agree": 2, "disagree": 0, "too_close_to_tell": 1}, "mean_difference": 0.23, "mean_absolute_difference_as_percent_of_the_mean_size": 12.3, "mean_absolute_difference_in_changes_between_members_as_percent_of_their_mean_size": 20.0}, "RPBE against r²SCAN+rVV10": {"on_each_member's_sign": {"agree": 3, "disagree": 0}, "on_each_pair's_order": {"agree": 3, "disagree": 0}, "mean_difference": 0.21, "mean_absolute_difference_as_percent_of_the_mean_size": 11.3, "mean_absolute_difference_in_changes_between_members_as_percent_of_their_mean_size": 46.7}, "ωB97M-V on a cluster against r²SCAN+rVV10": {"on_each_member's_sign": {"agree": 3, "disagree": 0}, "on_each_pair's_order": {"agree": 2, "disagree": 0, "too_close_to_tell": 1}, "mean_difference": 0.103, "mean_absolute_difference_as_percent_of_the_mean_size": 5.5, "mean_absolute_difference_in_changes_between_members_as_percent_of_their_mean_size": 36.7}}}, {"quantity": "the largest rise on the whole way from the reactants to the products, any desorption included, in eV", "methods_and_checks": [{"for": ["CH₃F"], "about": "Plane-wave PAW DFT on slabs in VASP 6.6.1, with no zero-point terms. A learned potential proposed the structures, r²SCAN+rVV10 converged them, and any other method is a single point on those. Where 17 saddles from the same search were set against experiments, mostly for small molecules on silicon and metals, r²SCAN+rVV10's energy from the gas was off by 0.38 eV on average (70% of their mean size), and too low in 16. Against seven measured activation energies of eliminations from silanes, halodisilanes and germanes in the gas, r²SCAN+rVV10 with zero-point terms was off by 0.18 eV on average (8%), and missed our mark on the changes between like reactions (0.28 eV off, or about 100% of their mean size). On those molecules ωB97M-V (7%) and CCSD(T) (5%) met our marks. The highest step of one atom's removal didn't predict the measured activation energies of eight whole etches of Si and SiO₂, and missed our mark. Three of those, all by halogens or their atoms, had a stage for which no path to a stable product was found, and the other five were off by 0.8 eV on average (about 80%). These checks, and any counts of repeated searches, are from calculations in our DFT code, another code. The quickest 26 of 28 steps that were searched afresh in both codes had the same sort of outcome, though in one a search found only a part of the path. Their r²SCAN+rVV10 barriers and other energies differed by a mean 0.018 eV (under 2%), and by at most 0.05 eV but for two reaction energies (0.13 and 0.28 eV), whose searches probably found different products. The other 2 weren't compared. RPBE has no dispersion term, so can put a state that dispersion binds, as it does a large adsorbed molecule, far too high. The methods' agreement is therefore also counted without it."}, {"for": ["HCl", "HF", "H₂O"], "about": "Plane-wave PAW DFT on slabs in VASP 6.6.1, with no zero-point terms. A learned potential proposed the structures, r²SCAN+rVV10 converged them, and any other method is a single point on those. Where 17 saddles from the same search were set against experiments, mostly for small molecules on silicon and metals, r²SCAN+rVV10's energy from the gas was off by 0.38 eV on average (70% of their mean size), and too low in 16. Against seven measured activation energies of eliminations from silanes, halodisilanes and germanes in the gas, r²SCAN+rVV10 with zero-point terms was off by 0.18 eV on average (8%), and missed our mark on the changes between like reactions (0.28 eV off, or about 100% of their mean size). On those molecules ωB97M-V (7%) and CCSD(T) (5%) met our marks. The highest step of one atom's removal didn't predict the measured activation energies of eight whole etches of Si and SiO₂, and missed our mark. Three of those, all by halogens or their atoms, had a stage for which no path to a stable product was found, and the other five were off by 0.8 eV on average (about 80%). These checks, and any counts of repeated searches, are from calculations in our DFT code, another code. The quickest 26 of 28 steps that were searched afresh in both codes had the same sort of outcome, though in one a search found only a part of the path. Their r²SCAN+rVV10 barriers and other energies differed by a mean 0.018 eV (under 2%), and by at most 0.05 eV but for two reaction energies (0.13 and 0.28 eV), whose searches probably found different products. The other 2 weren't compared. RPBE has no dispersion term, so can put a state that dispersion binds, as it does a large adsorbed molecule, far too high. The methods' agreement is therefore also counted without it. A value “on a cluster” is a hybrid's on the slab, corrected to the named method on a cluster that is cut from it, and so isn't independent of that hybrid's."}], "members": [{"member": "CH₃F", "note": "No path was found."}, {"member": "HCl", "r²SCAN+rVV10": 1.98, "CCSD(T) on a cluster": 2.18, "HSE06-D3(BJ)": 1.99, "rev-vdW-DF2": 1.94, "RPBE": 2.19, "ωB97M-V on a cluster": 2.02}, {"member": "HF", "r²SCAN+rVV10": 1.68, "CCSD(T) on a cluster": 1.94, "HSE06-D3(BJ)": 1.82, "rev-vdW-DF2": 1.69, "RPBE": 1.96, "ωB97M-V on a cluster": 1.83}, {"member": "H₂O", "r²SCAN+rVV10": 1.93, "CCSD(T) on a cluster": 2.16, "HSE06-D3(BJ)": 2.02, "rev-vdW-DF2": 1.84, "RPBE": 2.07, "ωB97M-V on a cluster": 2.05}], "agreement": {"margin": 0.03, "all methods but CCSD(T) on a cluster and RPBE and ωB97M-V on a cluster": {"on_each_member's_sign": {"agree": 3, "disagree": 0}, "on_each_pair's_order": {"agree": 2, "disagree": 0, "too_close_to_tell": 1}}, "all methods": {"on_each_member's_sign": {"agree": 3, "disagree": 0}, "on_each_pair's_order": {"agree": 2, "disagree": 0, "too_close_to_tell": 1}}, "HSE06-D3(BJ) against r²SCAN+rVV10": {"on_each_member's_sign": {"agree": 3, "disagree": 0}, "on_each_pair's_order": {"agree": 2, "disagree": 0, "too_close_to_tell": 1}, "mean_difference": 0.08, "mean_absolute_difference_as_percent_of_the_mean_size": 4.3, "mean_absolute_difference_in_changes_between_members_as_percent_of_their_mean_size": 43.3}, "rev-vdW-DF2 against r²SCAN+rVV10": {"on_each_member's_sign": {"agree": 3, "disagree": 0}, "on_each_pair's_order": {"agree": 3, "disagree": 0}, "mean_difference": -0.04, "mean_absolute_difference_as_percent_of_the_mean_size": 2.5, "mean_absolute_difference_in_changes_between_members_as_percent_of_their_mean_size": 33.3}, "CCSD(T) on a cluster against r²SCAN+rVV10": {"on_each_member's_sign": {"agree": 3, "disagree": 0}, "on_each_pair's_order": {"agree": 2, "disagree": 0, "too_close_to_tell": 1}, "mean_difference": 0.23, "mean_absolute_difference_as_percent_of_the_mean_size": 12.3, "mean_absolute_difference_in_changes_between_members_as_percent_of_their_mean_size": 20.0}, "RPBE against r²SCAN+rVV10": {"on_each_member's_sign": {"agree": 3, "disagree": 0}, "on_each_pair's_order": {"agree": 3, "disagree": 0}, "mean_difference": 0.21, "mean_absolute_difference_as_percent_of_the_mean_size": 11.3, "mean_absolute_difference_in_changes_between_members_as_percent_of_their_mean_size": 46.7}, "ωB97M-V on a cluster against r²SCAN+rVV10": {"on_each_member's_sign": {"agree": 3, "disagree": 0}, "on_each_pair's_order": {"agree": 2, "disagree": 0, "too_close_to_tell": 1}, "mean_difference": 0.103, "mean_absolute_difference_as_percent_of_the_mean_size": 5.5, "mean_absolute_difference_in_changes_between_members_as_percent_of_their_mean_size": 36.7}}}, {"quantity": "the saddle's energy from the gas, in eV", "methods_and_checks": [{"for": ["CH₃F"], "about": "Plane-wave PAW DFT on slabs in VASP 6.6.1, with no zero-point terms. A learned potential proposed the structures, r²SCAN+rVV10 converged them, and any other method is a single point on those. Where 17 saddles from the same search were set against experiments, mostly for small molecules on silicon and metals, r²SCAN+rVV10's energy from the gas was off by 0.38 eV on average (70% of their mean size), and too low in 16. Against seven measured activation energies of eliminations from silanes, halodisilanes and germanes in the gas, r²SCAN+rVV10 with zero-point terms was off by 0.18 eV on average (8%), and missed our mark on the changes between like reactions (0.28 eV off, or about 100% of their mean size). On those molecules ωB97M-V (7%) and CCSD(T) (5%) met our marks. The highest step of one atom's removal didn't predict the measured activation energies of eight whole etches of Si and SiO₂, and missed our mark. Three of those, all by halogens or their atoms, had a stage for which no path to a stable product was found, and the other five were off by 0.8 eV on average (about 80%). These checks, and any counts of repeated searches, are from calculations in our DFT code, another code. The quickest 26 of 28 steps that were searched afresh in both codes had the same sort of outcome, though in one a search found only a part of the path. Their r²SCAN+rVV10 barriers and other energies differed by a mean 0.018 eV (under 2%), and by at most 0.05 eV but for two reaction energies (0.13 and 0.28 eV), whose searches probably found different products. The other 2 weren't compared. RPBE has no dispersion term, so can put a state that dispersion binds, as it does a large adsorbed molecule, far too high. The methods' agreement is therefore also counted without it."}, {"for": ["HCl", "HF", "H₂O"], "about": "Plane-wave PAW DFT on slabs in VASP 6.6.1, with no zero-point terms. A learned potential proposed the structures, r²SCAN+rVV10 converged them, and any other method is a single point on those. Where 17 saddles from the same search were set against experiments, mostly for small molecules on silicon and metals, r²SCAN+rVV10's energy from the gas was off by 0.38 eV on average (70% of their mean size), and too low in 16. Against seven measured activation energies of eliminations from silanes, halodisilanes and germanes in the gas, r²SCAN+rVV10 with zero-point terms was off by 0.18 eV on average (8%), and missed our mark on the changes between like reactions (0.28 eV off, or about 100% of their mean size). On those molecules ωB97M-V (7%) and CCSD(T) (5%) met our marks. The highest step of one atom's removal didn't predict the measured activation energies of eight whole etches of Si and SiO₂, and missed our mark. Three of those, all by halogens or their atoms, had a stage for which no path to a stable product was found, and the other five were off by 0.8 eV on average (about 80%). These checks, and any counts of repeated searches, are from calculations in our DFT code, another code. The quickest 26 of 28 steps that were searched afresh in both codes had the same sort of outcome, though in one a search found only a part of the path. Their r²SCAN+rVV10 barriers and other energies differed by a mean 0.018 eV (under 2%), and by at most 0.05 eV but for two reaction energies (0.13 and 0.28 eV), whose searches probably found different products. The other 2 weren't compared. RPBE has no dispersion term, so can put a state that dispersion binds, as it does a large adsorbed molecule, far too high. The methods' agreement is therefore also counted without it. A value “on a cluster” is a hybrid's on the slab, corrected to the named method on a cluster that is cut from it, and so isn't independent of that hybrid's."}], "members": [{"member": "CH₃F", "note": "No path was found."}, {"member": "HCl", "r²SCAN+rVV10": 1.48, "CCSD(T) on a cluster": 1.7, "HSE06-D3(BJ)": 1.5, "rev-vdW-DF2": 1.46, "RPBE": 2.02, "ωB97M-V on a cluster": 1.54}, {"member": "HF", "r²SCAN+rVV10": 0.99, "CCSD(T) on a cluster": 1.33, "HSE06-D3(BJ)": 1.19, "rev-vdW-DF2": 1.06, "RPBE": 1.59, "ωB97M-V on a cluster": 1.2}, {"member": "H₂O", "r²SCAN+rVV10": 1.22, "CCSD(T) on a cluster": 1.51, "HSE06-D3(BJ)": 1.35, "rev-vdW-DF2": 1.18, "RPBE": 1.72, "ωB97M-V on a cluster": 1.39}], "agreement": {"margin": 0.03, "all methods but CCSD(T) on a cluster and RPBE and ωB97M-V on a cluster": {"on_each_member's_sign": {"agree": 3, "disagree": 0}, "on_each_pair's_order": {"agree": 3, "disagree": 0}}, "all methods": {"on_each_member's_sign": {"agree": 3, "disagree": 0}, "on_each_pair's_order": {"agree": 3, "disagree": 0}}, "HSE06-D3(BJ) against r²SCAN+rVV10": {"on_each_member's_sign": {"agree": 3, "disagree": 0}, "on_each_pair's_order": {"agree": 3, "disagree": 0}, "mean_difference": 0.117, "mean_absolute_difference_as_percent_of_the_mean_size": 9.5, "mean_absolute_difference_in_changes_between_members_as_percent_of_their_mean_size": 36.7}, "rev-vdW-DF2 against r²SCAN+rVV10": {"on_each_member's_sign": {"agree": 3, "disagree": 0}, "on_each_pair's_order": {"agree": 3, "disagree": 0}, "mean_difference": 0.00333, "mean_absolute_difference_as_percent_of_the_mean_size": 3.5, "mean_absolute_difference_in_changes_between_members_as_percent_of_their_mean_size": 22.4}, "CCSD(T) on a cluster against r²SCAN+rVV10": {"on_each_member's_sign": {"agree": 3, "disagree": 0}, "on_each_pair's_order": {"agree": 3, "disagree": 0}, "mean_difference": 0.283, "mean_absolute_difference_as_percent_of_the_mean_size": 23.0, "mean_absolute_difference_in_changes_between_members_as_percent_of_their_mean_size": 24.5}, "RPBE against r²SCAN+rVV10": {"on_each_member's_sign": {"agree": 3, "disagree": 0}, "on_each_pair's_order": {"agree": 3, "disagree": 0}, "mean_difference": 0.547, "mean_absolute_difference_as_percent_of_the_mean_size": 44.4, "mean_absolute_difference_in_changes_between_members_as_percent_of_their_mean_size": 20.4}, "ωB97M-V on a cluster against r²SCAN+rVV10": {"on_each_member's_sign": {"agree": 3, "disagree": 0}, "on_each_pair's_order": {"agree": 3, "disagree": 0}, "mean_difference": 0.147, "mean_absolute_difference_as_percent_of_the_mean_size": 11.9, "mean_absolute_difference_in_changes_between_members_as_percent_of_their_mean_size": 30.6}}}, {"quantity": "the reaction energy, in eV", "methods_and_checks": [{"for": ["CH₃F"], "about": "Plane-wave PAW DFT on slabs in VASP 6.6.1, with no zero-point terms. A learned potential proposed the structures, r²SCAN+rVV10 converged them, and any other method is a single point on those. Where 17 saddles from the same search were set against experiments, mostly for small molecules on silicon and metals, r²SCAN+rVV10's energy from the gas was off by 0.38 eV on average (70% of their mean size), and too low in 16. Against seven measured activation energies of eliminations from silanes, halodisilanes and germanes in the gas, r²SCAN+rVV10 with zero-point terms was off by 0.18 eV on average (8%), and missed our mark on the changes between like reactions (0.28 eV off, or about 100% of their mean size). On those molecules ωB97M-V (7%) and CCSD(T) (5%) met our marks. The highest step of one atom's removal didn't predict the measured activation energies of eight whole etches of Si and SiO₂, and missed our mark. Three of those, all by halogens or their atoms, had a stage for which no path to a stable product was found, and the other five were off by 0.8 eV on average (about 80%). These checks, and any counts of repeated searches, are from calculations in our DFT code, another code. The quickest 26 of 28 steps that were searched afresh in both codes had the same sort of outcome, though in one a search found only a part of the path. Their r²SCAN+rVV10 barriers and other energies differed by a mean 0.018 eV (under 2%), and by at most 0.05 eV but for two reaction energies (0.13 and 0.28 eV), whose searches probably found different products. The other 2 weren't compared. RPBE has no dispersion term, so can put a state that dispersion binds, as it does a large adsorbed molecule, far too high. The methods' agreement is therefore also counted without it."}, {"for": ["HCl", "HF", "H₂O"], "about": "Plane-wave PAW DFT on slabs in VASP 6.6.1, with no zero-point terms. A learned potential proposed the structures, r²SCAN+rVV10 converged them, and any other method is a single point on those. Where 17 saddles from the same search were set against experiments, mostly for small molecules on silicon and metals, r²SCAN+rVV10's energy from the gas was off by 0.38 eV on average (70% of their mean size), and too low in 16. Against seven measured activation energies of eliminations from silanes, halodisilanes and germanes in the gas, r²SCAN+rVV10 with zero-point terms was off by 0.18 eV on average (8%), and missed our mark on the changes between like reactions (0.28 eV off, or about 100% of their mean size). On those molecules ωB97M-V (7%) and CCSD(T) (5%) met our marks. The highest step of one atom's removal didn't predict the measured activation energies of eight whole etches of Si and SiO₂, and missed our mark. Three of those, all by halogens or their atoms, had a stage for which no path to a stable product was found, and the other five were off by 0.8 eV on average (about 80%). These checks, and any counts of repeated searches, are from calculations in our DFT code, another code. The quickest 26 of 28 steps that were searched afresh in both codes had the same sort of outcome, though in one a search found only a part of the path. Their r²SCAN+rVV10 barriers and other energies differed by a mean 0.018 eV (under 2%), and by at most 0.05 eV but for two reaction energies (0.13 and 0.28 eV), whose searches probably found different products. The other 2 weren't compared. RPBE has no dispersion term, so can put a state that dispersion binds, as it does a large adsorbed molecule, far too high. The methods' agreement is therefore also counted without it. A value “on a cluster” is a hybrid's on the slab, corrected to the named method on a cluster that is cut from it, and so isn't independent of that hybrid's."}], "members": [{"member": "CH₃F", "r²SCAN+rVV10": 0.44, "HSE06-D3(BJ)": 0.59, "rev-vdW-DF2": 0.57, "RPBE": 1.38}, {"member": "HCl", "note": "It's to the lowest product found. The path's own is +0.38 eV in r²SCAN+rVV10.", "r²SCAN+rVV10": 0.31, "HSE06-D3(BJ)": 0.34, "rev-vdW-DF2": 0.31, "RPBE": 0.78}, {"member": "HF", "note": "It's to the lowest product found. The path's own is -0.17 eV in r²SCAN+rVV10.", "r²SCAN+rVV10": -0.24, "HSE06-D3(BJ)": -0.11, "rev-vdW-DF2": -0.17, "RPBE": 0.1}, {"member": "H₂O", "note": "It's to the lowest product found. The path's own is +0.13 eV in r²SCAN+rVV10.", "r²SCAN+rVV10": -0.02, "HSE06-D3(BJ)": 0.08, "rev-vdW-DF2": 0.05, "RPBE": 0.44}], "agreement": {"margin": 0.03, "all methods but RPBE": {"on_each_member's_sign": {"agree": 3, "disagree": 0, "too_close_to_tell": 1}, "on_each_pair's_order": {"agree": 6, "disagree": 0}}, "all methods": {"on_each_member's_sign": {"agree": 2, "disagree": 1, "too_close_to_tell": 1}, "on_each_pair's_order": {"agree": 6, "disagree": 0}}, "HSE06-D3(BJ) against r²SCAN+rVV10": {"on_each_member's_sign": {"agree": 3, "disagree": 0, "too_close_to_tell": 1}, "on_each_pair's_order": {"agree": 6, "disagree": 0}, "mean_difference": 0.103, "mean_absolute_difference_as_percent_of_the_mean_size": 40.6, "mean_absolute_difference_in_changes_between_members_as_percent_of_their_mean_size": 16.5}, "rev-vdW-DF2 against r²SCAN+rVV10": {"on_each_member's_sign": {"agree": 3, "disagree": 0, "too_close_to_tell": 1}, "on_each_pair's_order": {"agree": 6, "disagree": 0}, "mean_difference": 0.0675, "mean_absolute_difference_as_percent_of_the_mean_size": 26.7, "mean_absolute_difference_in_changes_between_members_as_percent_of_their_mean_size": 16.5}, "RPBE against r²SCAN+rVV10": {"on_each_member's_sign": {"agree": 2, "disagree": 1, "too_close_to_tell": 1}, "on_each_pair's_order": {"agree": 6, "disagree": 0}, "mean_difference": 0.552, "mean_absolute_difference_as_percent_of_the_mean_size": 218.8, "mean_absolute_difference_in_changes_between_members_as_percent_of_their_mean_size": 76.4}}}, {"quantity": "the adsorption energy, in eV", "methods_and_checks": ["Plane-wave PAW DFT on slabs in VASP 6.6.1, with no zero-point terms. A learned potential proposed the structures, r²SCAN+rVV10 converged them, and any other method is a single point on those. Where 17 saddles from the same search were set against experiments, mostly for small molecules on silicon and metals, r²SCAN+rVV10's energy from the gas was off by 0.38 eV on average (70% of their mean size), and too low in 16. Against seven measured activation energies of eliminations from silanes, halodisilanes and germanes in the gas, r²SCAN+rVV10 with zero-point terms was off by 0.18 eV on average (8%), and missed our mark on the changes between like reactions (0.28 eV off, or about 100% of their mean size). On those molecules ωB97M-V (7%) and CCSD(T) (5%) met our marks. The highest step of one atom's removal didn't predict the measured activation energies of eight whole etches of Si and SiO₂, and missed our mark. Three of those, all by halogens or their atoms, had a stage for which no path to a stable product was found, and the other five were off by 0.8 eV on average (about 80%). These checks, and any counts of repeated searches, are from calculations in our DFT code, another code. The quickest 26 of 28 steps that were searched afresh in both codes had the same sort of outcome, though in one a search found only a part of the path. Their r²SCAN+rVV10 barriers and other energies differed by a mean 0.018 eV (under 2%), and by at most 0.05 eV but for two reaction energies (0.13 and 0.28 eV), whose searches probably found different products. The other 2 weren't compared. RPBE has no dispersion term, so can put a state that dispersion binds, as it does a large adsorbed molecule, far too high. The methods' agreement is therefore also counted without it. A value “on a cluster” is a hybrid's on the slab, corrected to the named method on a cluster that is cut from it, and so isn't independent of that hybrid's."], "members": [{"member": "HCl", "r²SCAN+rVV10": -0.5, "CCSD(T) on a cluster": -0.48, "HSE06-D3(BJ)": -0.5, "rev-vdW-DF2": -0.48, "RPBE": -0.17, "ωB97M-V on a cluster": -0.48}, {"member": "HF", "r²SCAN+rVV10": -0.69, "CCSD(T) on a cluster": -0.61, "HSE06-D3(BJ)": -0.63, "rev-vdW-DF2": -0.63, "RPBE": -0.37, "ωB97M-V on a cluster": -0.63}, {"member": "H₂O", "r²SCAN+rVV10": -0.72, "CCSD(T) on a cluster": -0.65, "HSE06-D3(BJ)": -0.67, "rev-vdW-DF2": -0.66, "RPBE": -0.35, "ωB97M-V on a cluster": -0.66}], "agreement": {"margin": 0.03, "all methods but CCSD(T) on a cluster and RPBE and ωB97M-V on a cluster": {"on_each_member's_sign": {"agree": 3, "disagree": 0}, "on_each_pair's_order": {"agree": 2, "disagree": 0, "too_close_to_tell": 1}}, "all methods": {"on_each_member's_sign": {"agree": 3, "disagree": 0}, "on_each_pair's_order": {"agree": 2, "disagree": 0, "too_close_to_tell": 1}}, "HSE06-D3(BJ) against r²SCAN+rVV10": {"on_each_member's_sign": {"agree": 3, "disagree": 0}, "on_each_pair's_order": {"agree": 2, "disagree": 0, "too_close_to_tell": 1}, "mean_difference": 0.0367, "mean_absolute_difference_as_percent_of_the_mean_size": 5.8, "mean_absolute_difference_in_changes_between_members_as_percent_of_their_mean_size": 27.3}, "rev-vdW-DF2 against r²SCAN+rVV10": {"on_each_member's_sign": {"agree": 3, "disagree": 0}, "on_each_pair's_order": {"agree": 2, "disagree": 0, "too_close_to_tell": 1}, "mean_difference": 0.0467, "mean_absolute_difference_as_percent_of_the_mean_size": 7.3, "mean_absolute_difference_in_changes_between_members_as_percent_of_their_mean_size": 18.2}, "CCSD(T) on a cluster against r²SCAN+rVV10": {"on_each_member's_sign": {"agree": 3, "disagree": 0}, "on_each_pair's_order": {"agree": 2, "disagree": 0, "too_close_to_tell": 1}, "mean_difference": 0.0567, "mean_absolute_difference_as_percent_of_the_mean_size": 8.9, "mean_absolute_difference_in_changes_between_members_as_percent_of_their_mean_size": 27.3}, "RPBE against r²SCAN+rVV10": {"on_each_member's_sign": {"agree": 3, "disagree": 0}, "on_each_pair's_order": {"agree": 2, "disagree": 0, "too_close_to_tell": 1}, "mean_difference": 0.34, "mean_absolute_difference_as_percent_of_the_mean_size": 53.4, "mean_absolute_difference_in_changes_between_members_as_percent_of_their_mean_size": 22.7}, "ωB97M-V on a cluster against r²SCAN+rVV10": {"on_each_member's_sign": {"agree": 3, "disagree": 0}, "on_each_pair's_order": {"agree": 2, "disagree": 0, "too_close_to_tell": 1}, "mean_difference": 0.0467, "mean_absolute_difference_as_percent_of_the_mean_size": 7.3, "mean_absolute_difference_in_changes_between_members_as_percent_of_their_mean_size": 18.2}}}]}